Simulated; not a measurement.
{"formula": "Ag3Mn3TiS8", "space_group": "R-3m", "property": "magnetic moments under pressure", "method": {"name": "r²SCAN, from cells of slightly less and more volume with the shape and atoms relaxed, at 0 K", "program": "dft", "known_error": "In our tests of r²SCAN on three strongly magnetic metals, the net moment's fall with pressure was within 12% of the measured one in two of them, but three times too small in YFe₂, and in 29 crystals whose d ln m/d ln V was 1 or more, another meta-GGA found no magnetic order in half, and typically differed by a factor of two in the rest."}, "notes": ["The remaining notes are on the crystal's structure and ground state.", "Without a U, r²SCAN can turn an insulating sulfide or selenide with moments into a metal, as r²SCAN did GaV₄S₈ in our tests, though most such metals had no gap in HSE06 either.", "r²SCAN can give a metal moments that are too large, or that the real one lacks, and can choose the wrong order."], "structure": {"cell": {"a": 7.093, "c": 19.056}, "sites": [["Ag", "9d", 0.5, 0, 0.5], ["Mn", "9e", 0.5, 0, 0], ["Ti", "3a", 0, 0, 0], ["S", "6c", 0, 0, 0.2575], ["S", "18h", 0.1668, 0.8332, 0.5957]], "relaxed_in": "r²SCAN", "starting_structure": "a calculated one from the Alexandria database"}, "values": {"log_moment_slope_with_log_volume": 0.29, "hydrostatic_bulk_modulus_GPa": 70.6}, "ground_state": {"method": "r²SCAN", "program": "dft", "energy_above_hull_meV_per_atom": 23, "magnetic_order": "ferromagnetic"}, "notes_on_the_results": {"notes": ["With 2% less and more volume (steps of 0.02 in ln V), and the shape and atoms relaxed, in the same magnetic order, the pressure changes by +1.49 and −1.33 GPa, which is a bulk modulus of 70.6 GPa. Each 1% of volume changes a by 0.25% and c by 0.49%.", "The integral of the spin density's size, which is 0.93 μB per atom, changes by −0.58% when squeezed and by +0.60% when stretched, so d ln m/d ln V is 0.29. The net moment doesn't change."]}, "run_times": {"this_property": ["r²SCAN relaxation in a fixed cell, 5 runs (15 atoms, 7×7×7 k-mesh, spin-polarised): from 17 s (1 step) to 46 s (5 steps) on 16 vCPUs (AMD EPYC), summing to 2.9 min."]}}